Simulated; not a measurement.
{"material": "amorphous Hf₈₈Al₁₂ oxynitride with 50% N", "nominal_atomic_percent": {"Al": 4.7, "Hf": 34.48, "N": 30.41, "O": 30.41}, "how_its_cells_were_made": "The learned potential PET-MAD-S 1.6 cooled 6 melts of about 102 atoms (starting temperature 4300 to 4500 K) at 96 to 99 K/ps, with its pressure corrected to DFT's, to 45% of their starting temperature, and then to 300 K in a few ps. VASP, in r²SCAN+rVV10 without spin, then relaxed each glass's atoms and volume at 0 K. Springs kept the hot anions from pairing. So fast a quench leaves more disorder than a real glass has, and the composition may really crystallise or unmix.", "cells": 6, "density": {"method": "The volume that VASP's r²SCAN+rVV10 gave after the learned potential's quench.", "known_error": "It was 4% from the measured density (root mean square) in 45 oxide glasses and dense films.", "g_per_cm3": 9.49}, "thermal_conductivity": {"method": "Calculated by the harmonic theory of Allen and Feldman, in r²SCAN+rVV10 without spin, by our plane-wave PAW DFT code. That relaxed each cell's atoms again at its volume, to 0.003 eV/Å, and found its force constants by perturbation theory, at 500 eV and Γ. They were interpolated to 4×4×4 wavevectors, with the long-ranged forces of the Born charges. A mode's diffusivity sums its couplings to the others by the heat flux, and we gave that sum's delta function a Gaussian's standard deviation of 1.2 meV, which is four spacings of the lower half of the modes. The modes have Bose–Einstein statistics, and the structure is frozen at every temperature. Anharmonicity, the long free paths of sound waves, any electrons' heat and a film's interfaces are left out.", "known_error": "It usually reads low, and it failed its check on films. For about 55 bulk oxide glasses at room temperature, it gave a median 0.8 of the measured value, and 0.65 to 1.1 for eight in ten. About a quarter of those were measured as diffusivities, which we multiplied by our own heat capacities. For 19 oxide and nitride films the median was 0.8 too, but that range was 0.5 to 1.6, and it predicted the changes between one laboratory's films no better than assuming none. In–Zn and In–Ga–Zn oxides read 0.45 to 0.75, and no oxide of Hf or Zr could be checked. Other temperatures are nearly unchecked, and the cold values can be much lower still, as Si₃N₄'s was at 100 K.", "numerical_tests": "In tests on three to fourteen oxide cells each, other k-points, a higher cutoff or HSE06 moved the value at 300 K by under 2%. Twice the atoms moved Al₂O₃'s by 2%, and SiO₂'s by −1 ± 8%. VASP's force constants, with our own sum, agreed within 3% in two cells.", "at_300_k_w_per_m_k": 0.803, "its_standard_error_over_the_cells": 0.007, "by_cell_at_300_k_w_per_m_k": {"1": 0.803, "2": 0.826, "3": 0.815, "4": 0.781, "5": 0.784, "6": 0.808}, "thermal_diffusivity_at_300_k_mm2_per_s": 0.328, "by_temperature_w_per_m_k": {"100 K": 0.395, "150 K": 0.537, "200 K": 0.651, "250 K": 0.739, "300 K": 0.803, "400 K": 0.886, "500 K": 0.933, "600 K": 0.961}}, "minimum_thermal_conductivity": {"method": "Cahill and Pohl's formula, for comparison, with the speeds of sound from Voigt's averages of VASP's r²SCAN+rVV10 elastic constants. For those a learned potential proposed how the ions follow a strain.", "known_error": "For about 75 oxides and nitrides, the value at 300 K was a median 1.0 times the measured one, and 0.7 to 1.6 for eight in ten. Such cells' Young's moduli average about a fifth under the measured ones, so the speeds are probably a tenth low.", "longitudinal_and_transverse_speeds_km_per_s": [5.03, 2.62], "at_300_k_w_per_m_k": 0.94, "at_high_temperature_w_per_m_k": 1.1}, "thermodynamics": {"method": "Our harmonic sums over the same r²SCAN+rVV10 modes of our DFT code, at constant volume.", "known_error": "They weren't checked against measurements. They leave out anharmonicity, expansion, the glass transition and the configurational entropy.", "heat_capacity_j_per_g_k": {"100 K": 0.11, "150 K": 0.161, "200 K": 0.202, "250 K": 0.234, "300 K": 0.258, "400 K": 0.289, "500 K": 0.307, "600 K": 0.318}, "vibrational_entropy_at_300_k_j_per_k_and_mole_of_atoms": 20.0, "zero_point_energy_mev_per_atom": 70.0}, "vibrations": {"method": "Our sums over the same harmonic r²SCAN+rVV10 modes and Allen–Feldman diffusivities of our DFT code, with the cells pooled. A participation ratio is 1 where all atoms share a mode's energy equally.", "known_error": "They weren't checked against measurements. In four cells of various glasses, VASP's wavenumbers agreed within about 5 cm⁻¹ (root mean square). So small a cell describes the lowest band poorly, and overstates a localised mode's participation ratio.", "columns": ["per cent of the modes", "their mean diffusivity in mm²/s", "per cent of the conductivity at 300 K", "their mean participation ratio at Γ", "per cent of the infrared intensity at Γ, by the Born charges of every cell"], "by_wavenumber_per_cm": {"0 to 50": [1.7, 0.849, 6.0, 0.18, 0.1], "50 to 100": [8.5, 0.458, 15.8, 0.24, 0.8], "100 to 150": [11.6, 0.367, 17.0, 0.25, 1.3], "150 to 200": [8.9, 0.319, 11.0, 0.28, 2.2], "200 to 250": [7.2, 0.217, 5.8, 0.29, 4.9], "250 to 300": [5.2, 0.21, 3.8, 0.25, 8.2], "300 to 350": [5.4, 0.262, 4.8, 0.27, 12.4], "350 to 400": [6.2, 0.308, 6.0, 0.3, 13.5], "400 to 450": [6.7, 0.341, 6.7, 0.32, 12.2], "450 to 500": [6.8, 0.327, 6.0, 0.3, 10.3], "500 to 550": [6.4, 0.3, 4.8, 0.3, 11.1], "550 to 600": [5.8, 0.286, 3.8, 0.27, 7.3], "600 to 650": [4.7, 0.294, 2.8, 0.26, 5.7], "650 to 700": [4.1, 0.295, 2.2, 0.26, 2.9], "700 to 750": [4.0, 0.282, 1.8, 0.24, 2.9], "750 to 800": [3.8, 0.231, 1.3, 0.19, 2.3], "800 to 850": [2.4, 0.138, 0.4, 0.11, 1.2], "850 to 900": [0.5, 0.055, 0.0, 0.04, 0.5], "900 to 950": [0.2, 0.018, 0.0, 0.02, 0.2]}}, "dielectric_response": {"method": "Perturbation theory in r²SCAN+rVV10 by our DFT code, on a shifted 2×2×2 mesh, with the ions' part from the harmonic modes at Γ. One soft mode can dominate that part in a cell, so these are medians over every cell.", "known_error": "These weren't themselves checked against measurements. In 356 oxide cells both constants were a median 2% above those of a method in VASP, whose static constant erred by about 25% against measured oxides. That one was 1.6 to 1.8 times too high for five of nine films with much La or Zr, and only 0.4 to 0.6 of the four highest measured constants, those of Nb₂O₅, SrTa₂O₆, LaLuO₃ and a bismuth borate.", "electronic_dielectric_constant": 5.83, "static_dielectric_constant": 23.8, "mean_born_charges_e": {"Al": 3.05, "Hf": 4.82, "N": -3.28, "O": -2.66}}, "run_times": ["r²SCAN+rVV10 relaxation, perturbation theory with a field and Allen–Feldman sums in our DFT code, 6 runs (100 to 102 atoms): 856 to 1,164 s each on 16 vCPUs (AMD EPYC)."]}